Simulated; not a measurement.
{"formula": "ZnBeTe2", "space_group": "Pmn2_1", "property": "lattice thermal conductivity", "of": {"temperature_K": 300}, "method": {"name": "the phonons' Boltzmann equation with three-phonon, four-phonon and isotope scattering, and wave-like tunnelling between branches, on forces from r²SCAN+rVV10", "program": "The DFT code, phono3py 4.13 and FourPhonon 1.3, with our own scripts for the force constants", "known_error": "In our test of r²SCAN near 300 K on 44 crystals that are bonded in three dimensions, it lay typically 13% above single crystals' measured values and 50% above polycrystals', and one in ten was off by a factor of 2."}, "notes": ["Zn and Be are ordered here on sites with like surroundings, over which a real sample may mix them at random. The conductivity is the ordered model's. Scattering by disorder is left out, so the disordered alloy's may be several times lower, above all where it mixes unlike masses.", "The conductivity is a mean over directions, for the perfect lattice as it is at 0 K, whether or not that survives to this temperature.", "The force constants were fitted to the forces in 178 randomly displaced supercells, with Born charges found by perturbation theory with r²SCAN.", "The strongest bonds set the cubic forces' share, which says little of a loosely held atom.", "The carriers' medians are weighted by the heat that each mode carries, and that of the free path needn't be the product of the other two. These medians follow whichever modes still carry the heat, so more scattering can raise them.", "Branches are counted from the lowest at each wavevector.", "The phonons' mesh has 1,377 wavevectors, and a listed mode's share of the heat is that of all its equivalent wavevectors together. The modes nearest Γ also stand for the longer waves that the mesh misses, so their shares, and those of the lowest frequencies, depend on the mesh.", "The grains' walls are taken to scatter every phonon. The values by axis within one grain have the bulk crystal's tunnelling.", "An element's sites are numbered in the order in which the structure lists them.", "Wavevectors q are in the reciprocal axes of the conventional cell.", "The values leave out spin–orbit coupling.", "The remaining notes are on the crystal's structure and ground state.", "The gap in r²SCAN+rVV10 is typically 20 to 30% too narrow, by our tests.", "With spin–orbit coupling a gap in r²SCAN+rVV10 is usually too narrow, so it needn't be nearer the real one than the gap without."], "values": {"conductivity_W_per_m_K": 17, "conductivity_by_axis_W_per_m_K": {"a": 20, "b": 15, "c": 16}, "isotopically_pure_conductivity_W_per_m_K": 18, "conductivity_in_100_nm_grains_W_per_m_K": 7.1, "conductivity_by_axis_within_one_100_nm_grain_W_per_m_K": {"a": 8.9, "b": 6.1, "c": 6.3}, "frequency_below_which_heat_is_carried_in_100_nm_grains_cm-1": {"50%": 69, "90%": 115}, "percent_of_heat_by_the_lowest_three_branches_in_100_nm_grains": 42, "lattice_thermal_diffusivity_mm2_per_s": 11, "isochoric_heat_capacity_MJ_per_m3_K": 1.49, "heat_carriers": {"median_free_path_nm": 170, "median_speed_km_per_s": 2.1, "median_lifetime_ps": 84, "percent_of_heat_capacity_that_carries_half_the_heat": 1.2}, "frequency_below_which_heat_is_carried_cm-1": {"50%": 40, "90%": 100}, "percent_of_heat_by_frequency_cm-1": {"0 to 40": 51, "40 to 60": 17, "60 to 80": 12, "80 to 100": 10, "100 to 120": 7, "over 120": 3}, "percent_of_heat_by_branch": {"1": 24, "2": 24, "3": 20, "4": 5, "5": 4, "6": 5, "7 to 24": 19}, "modes_that_carry_the_most_heat": [{"branch": 3, "at": "q = (1/17, 0, 0)", "equivalent_wavevectors": 2, "frequency_cm-1": 20, "speed_km_per_s": 4.2, "lifetime_ps": 490, "percent_of_heat": 2.5}, {"branch": 3, "at": "q = (0, 0, 1/9)", "equivalent_wavevectors": 2, "frequency_cm-1": 25, "speed_km_per_s": 4.6, "lifetime_ps": 260, "percent_of_heat": 2.0}, {"branch": 3, "at": "q = (1/17, 0, 1/9)", "equivalent_wavevectors": 4, "frequency_cm-1": 30, "speed_km_per_s": 4.0, "lifetime_ps": 210, "percent_of_heat": 1.9}, {"branch": 3, "at": "q = (1/17, 1/9, 1/9)", "equivalent_wavevectors": 8, "frequency_cm-1": 36, "speed_km_per_s": 3.9, "lifetime_ps": 120, "percent_of_heat": 1.9}, {"branch": 2, "at": "q = (1/17, 1/9, 1/9)", "equivalent_wavevectors": 8, "frequency_cm-1": 24, "speed_km_per_s": 2.6, "lifetime_ps": 270, "percent_of_heat": 1.8}, {"branch": 3, "at": "q = (1/17, 1/9, 0)", "equivalent_wavevectors": 4, "frequency_cm-1": 30, "speed_km_per_s": 4.1, "lifetime_ps": 190, "percent_of_heat": 1.8}, {"branch": 3, "at": "q = (0, 1/9, 1/9)", "equivalent_wavevectors": 4, "frequency_cm-1": 31, "speed_km_per_s": 4.1, "lifetime_ps": 180, "percent_of_heat": 1.8}, {"branch": 3, "at": "q = (0, 1/9, 0)", "equivalent_wavevectors": 2, "frequency_cm-1": 22, "speed_km_per_s": 4.3, "lifetime_ps": 280, "percent_of_heat": 1.7}], "heat_capacity_weighted_anharmonic_linewidth_percent_of_frequency": 0.62, "cubic_forces_at_classical_thermal_displacements_percent_of_harmonic": 20, "four_phonon_percent_of_heat_carrying_phonons_scattering": 11, "tunnelling_percent_of_conductivity": 0}, "structure": {"cell": {"a": 4.121, "b": 7.19, "c": 6.796}, "sites": [["Zn", "2a", 0, 0.0901, 0], ["Be", "2a", 0, 0.4222, 0.4972], ["Te", "2a", 0, 0.1013, 0.3837], ["Te", "2a", 0, 0.4316, 0.8623]], "relaxed_in": "r²SCAN+rVV10", "starting_structure": "a calculated one from the Alexandria database"}, "ground_state": {"method": "r²SCAN+rVV10", "program": "dft", "energy_above_hull_meV_per_atom": 24, "magnetic_order": "none"}, "notes_on_the_results": {"notes": ["The conductivity would be 13% higher without four-phonon scattering, and 2% lower in the relaxation-time approximation.", "Our own correction for the longest sound waves, which phono3py's mesh samples poorly, gives 11% of the conductivity.", "By the fitted force constants, the lowest optical mode at Γ is 45 cm⁻¹, moving the atoms mostly along a, with 63% of its kinetic energy on Te (56% on Te1) and 36% on Zn; and the lowest mode of the waves that double the cell, at q = (0, 1/2, 0), is 39 cm⁻¹, moving the atoms mostly along a, with 63% of its kinetic energy on Te (63% on Te1) and 36% on Zn. Under 40 cm⁻¹ the fit can be off by tens of cm⁻¹, and can hide a weak instability.", "A separate calculation of its harmonic spectrum, by frozen waves, found no imaginary mode at its own wavevectors."]}, "run_times": {"this_property": ["Drawing of randomly displaced supercells: 1 s on 4 vCPUs (Intel Xeon).", "r²SCAN+rVV10 single point, 138 runs: from 8 s (32 atoms, 2×2×2 k-mesh) to 41 s (40 atoms, 12 k-points) on 16 vCPUs, summing to 31 min.", "r²SCAN+rVV10 single point, 44 runs: from 19 s (24 atoms, 2×2×2 k-mesh) to 70 s (24 atoms, 12 k-points) on 4 vCPUs (AMD EPYC), summing to 22 min.", "r²SCAN DFPT permittivity and Born charges with their ground state (8 atoms, 72 k-points, further k-points of its own for the field's response): 33 s on 16 vCPUs (AMD EPYC).", "phono3py and FourPhonon, phonon Boltzmann transport with three-phonon scattering and randomly sampled four-phonon processes, after a fit of force constants to given forces (8 atoms, 1,377 three-phonon q-points): 5.9 min on 16 vCPUs (AMD EPYC).", "Together these used 11 vCPU-hours."]}}